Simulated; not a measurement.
{"material": "amorphous Si₅₉Mg₂₇B₁₄ oxynitride with 54% N", "nominal_atomic_percent": {"B": 6.07, "Mg": 11.7, "N": 30.59, "O": 26.06, "Si": 25.57}, "how_its_cells_were_made": "The learned potential PET-MAD-S 1.6 cooled 6 melts of about 98 atoms (starting temperature 4000 to 4300 K) at 110 to 120 K/ps, with its pressure corrected to DFT's, to 45% of their starting temperature, and then to 300 K in a few ps. VASP, in r²SCAN+rVV10 without spin, then relaxed each glass's atoms and volume at 0 K. Springs kept the hot anions from pairing. So fast a quench leaves more disorder than a real glass has, and the composition may really crystallise or unmix.", "caution": "Some of these results are doubtful; see the notes after them.", "cell": "Number 5 of 6. One cell's values scatter about the glass's.", "atoms_in_the_cell": {"B": 6, "Mg": 12, "N": 30, "O": 26, "Si": 25}, "structure": {"method": "A learned potential's quench, last relaxed in r²SCAN+rVV10 by our DFT code.", "cubic_cell_side_angstrom": 10.503, "positions_angstrom": {"B": [[5.57, 7.26, 6.35], [7.56, 1.18, 0.29], [6.37, 10.24, 1.76], [0.39, 6.64, 8.39], [3.12, 9.17, 0.24], [2.77, 8.44, 4.81]], "Mg": [[9.12, 9.12, 2.45], [5.68, 7.43, 9.43], [1.25, 6.65, 3.64], [7.66, 3.59, 7.63], [4.4, 9.64, 6.43], [0.69, 7.26, 0.7], [4.62, 2.13, 6.54], [8.1, 9.23, 9.9], [3.17, 7.63, 8.46], [8.74, 8.03, 7.12], [0.96, 2.71, 10.23], [2.94, 0.97, 1.23]], "N": [[9.26, 2.28, 7.83], [3.04, 1.49, 7.68], [8.82, 3.66, 5.43], [2.12, 1.73, 2.99], [6.76, 9.05, 1.04], [3.73, 9.24, 4.46], [9.57, 2.37, 2.9], [0.64, 5.23, 4.92], [4.65, 3.04, 2.2], [6.87, 2.09, 3.79], [4.77, 7.46, 2.39], [9.2, 1.22, 5.32], [1.74, 3.84, 8.79], [6.59, 1.11, 1.25], [5.69, 10.2, 3.07], [8.63, 6.53, 5.47], [8.51, 0.96, 9.98], [9.19, 6.42, 0.55], [1.83, 7.69, 5.34], [7.46, 3.7, 1.47], [6.26, 6.24, 0.51], [8.5, 9.15, 4.45], [3.18, 4.0, 6.43], [1.04, 2.82, 6.15], [3.34, 5.19, 0.45], [1.53, 6.57, 9.2], [3.83, 7.93, 10.35], [2.51, 9.29, 7.5], [0.63, 0.44, 9.08], [7.56, 7.13, 2.88]], "O": [[8.78, 9.83, 8.05], [2.78, 4.09, 3.93], [0.2, 7.72, 7.5], [5.73, 0.5, 5.92], [9.7, 9.27, 0.54], [10.24, 3.77, 0.71], [10.22, 7.43, 2.66], [0.68, 0.96, 1.09], [9.24, 5.01, 2.99], [2.21, 6.95, 1.98], [3.92, 5.64, 8.4], [4.34, 1.88, 4.51], [5.68, 3.67, 7.28], [5.08, 7.98, 7.45], [1.62, 9.02, 0.34], [5.44, 3.66, 10.29], [7.72, 7.44, 8.88], [2.94, 2.56, 0.25], [3.22, 10.39, 9.89], [7.64, 4.75, 9.35], [3.5, 9.69, 1.65], [0.26, 9.8, 6.01], [5.21, 5.96, 6.14], [9.74, 5.87, 8.45], [6.37, 7.92, 5.46], [10.5, 10.42, 3.37]], "Si": [[0.52, 1.37, 2.73], [9.69, 10.2, 4.86], [9.19, 3.68, 1.86], [9.48, 5.19, 4.95], [6.34, 2.58, 2.2], [0.47, 10.15, 0.1], [2.34, 0.2, 8.48], [4.03, 3.64, 0.66], [3.41, 2.69, 3.41], [1.23, 8.66, 6.6], [7.75, 7.64, 4.55], [4.38, 9.07, 2.91], [8.49, 2.33, 4.28], [6.35, 7.45, 1.71], [9.89, 2.48, 6.29], [8.99, 6.47, 2.19], [4.52, 4.82, 7.07], [3.62, 6.8, 1.17], [2.2, 2.95, 7.46], [6.67, 4.65, 0.23], [2.51, 5.18, 9.39], [9.41, 0.77, 8.53], [1.82, 4.12, 5.28], [8.56, 6.15, 9.55], [5.72, 0.89, 4.34]]}}, "density": {"method": "The volume that VASP's r²SCAN+rVV10 gave after the learned potential's quench.", "known_error": "It was 4% from the measured density (root mean square) in 45 oxide glasses and dense films.", "g_per_cm3": 2.72}, "thermal_conductivity": {"method": "Calculated by the harmonic theory of Allen and Feldman, in r²SCAN+rVV10 without spin, by our plane-wave PAW DFT code. That relaxed the cell's atoms again at its volume, to 0.003 eV/Å, and found its force constants by perturbation theory, at 500 eV and Γ. They were interpolated to 4×4×4 wavevectors, with the long-ranged forces of the Born charges. A mode's diffusivity sums its couplings to the others by the heat flux, and we gave that sum's delta function a Gaussian's standard deviation of 1.6 meV, which is four spacings of the lower half of the modes. The modes have Bose–Einstein statistics, and the structure is frozen at every temperature. Anharmonicity, the long free paths of sound waves, any electrons' heat and a film's interfaces are left out.", "known_error": "It usually reads low, and it failed its check on films. For about 55 bulk oxide glasses at room temperature, it gave a median 0.8 of the measured value, and 0.65 to 1.1 for eight in ten. About a quarter of those were measured as diffusivities, which we multiplied by our own heat capacities. For 19 oxide and nitride films the median was 0.8 too, but that range was 0.5 to 1.6, and it predicted the changes between one laboratory's films no better than assuming none. In–Zn and In–Ga–Zn oxides read 0.45 to 0.75, and no oxide of Hf or Zr could be checked. Other temperatures are nearly unchecked, and the cold values can be much lower still, as Si₃N₄'s was at 100 K.", "at_300_k_w_per_m_k": 1.15, "along_x_y_and_z_at_300_k_w_per_m_k": [1.22, 1.16, 1.07], "by_temperature_w_per_m_k": {"100 K": 0.471, "150 K": 0.726, "200 K": 0.915, "250 K": 1.05, "300 K": 1.15, "400 K": 1.28, "500 K": 1.36, "600 K": 1.41}}, "dielectric_response": {"method": "Perturbation theory in r²SCAN+rVV10 by our DFT code, on a shifted 2×2×2 mesh, with the ions' part from the harmonic modes at Γ. One soft mode can dominate that part in a cell.", "known_error": "These weren't themselves checked against measurements. In 356 oxide cells both constants were a median 2% above those of a method in VASP, whose static constant erred by about 25% against measured oxides. That one was 1.6 to 1.8 times too high for five of nine films with much La or Zr, and only 0.4 to 0.6 of the four highest measured constants, those of Nb₂O₅, SrTa₂O₆, LaLuO₃ and a bismuth borate.", "electronic_dielectric_constant": 3.19, "static_dielectric_constant": 8.42, "mean_born_charges_e": {"B": 1.96, "Mg": 2.07, "N": -2.23, "O": -1.88, "Si": 3.17}}, "notes_on_the_results": {"caution": ["In this cell, as last relaxed in r²SCAN+rVV10 by our DFT code, boron has only two neighbours within 2 Å at 2 of 6 sites. The learned potential's fast quench often leaves such atoms, which a real glass needn't have. In r²SCAN+rVV10, cells with them typically have a harmonic mode at 1,800 to 2,100 cm⁻¹, which cells without them lack."]}, "run_times": ["r²SCAN+rVV10 relaxation, perturbation theory with a field and Allen–Feldman sums in our DFT code (99 atoms): 306 s on 16 vCPUs (AMD EPYC)."]}